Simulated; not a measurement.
{"formula": "ZnGa2TeS3", "space_group": "P1", "property": "spin–orbit splittings at the band edges", "method": {"name": "r²SCAN with spin–orbit coupling", "program": "dft", "known_error": "In our tests on 11 semiconductors with no atom heavier than tellurium, r²SCAN's split-off energies were typically 5% under the measured ones (in Carrier and Wei, arXiv:cond-mat/0403409), while its gaps are usually too narrow, and its spin splittings have had only one test against measurement (Sakano et al., arXiv:1205.3005)."}, "notes": ["The bands, and so the gap, were made self-consistent with spin–orbit coupling, with no atom moved.", "Coordinates of k are in the reciprocal axes of the conventional cell.", "The remaining notes are on the crystal's structure and ground state.", "The gap in r²SCAN is typically 20 to 30% too narrow, by our tests."], "caution": "Some of these results are doubtful; see the notes after them.", "structure": {"cell": {"a": 5.481, "b": 5.557, "c": 6.489, "alpha": 112.6, "beta": 112.85, "gamma": 92.03}, "sites": [["Zn", "1a", 0, 0, 0], ["Ga", "1a", 0.5234, 0.4839, 0.0059], ["Ga", "1a", 0.7853, 0.2654, 0.5238], ["Te", "1a", 0.3832, 0.8587, 0.2974], ["S", "1a", 0.1449, 0.1357, 0.7565], ["S", "1a", 0.6459, 0.6112, 0.7554], ["S", "1a", 0.8855, 0.3678, 0.2513]], "relaxed_in": "r²SCAN", "starting_structure": "a calculated one from the Open Quantum Materials Database"}, "values": {"r²SCAN_gap_without_the_coupling_eV": 2.15, "r²SCAN_gap_with_the_coupling_eV": 2.1, "valence_top_at": "near k = (0.01, 0, 0)", "conduction_bottom_at": "near k = (0.01, 0, 0)", "valence_spin_splitting_meV": 3, "valence_spin_splitting_coefficient_α_eV_Å": 0.13, "conduction_spin_splitting_meV": 3, "conduction_spin_splitting_coefficient_α_eV_Å": 0.27}, "ground_state": {"method": "r²SCAN", "program": "dft", "energy_above_hull_meV_per_atom": 31, "magnetic_order": "none"}, "notes_on_the_results": {"notes": ["Without the coupling, the valence edge at Γ has three levels within 391 meV. With it, the second pair of levels there lies 329 meV lower than the first, and the third 581 meV lower. The closest fit to one threefold level has a split-off energy of 321 meV. That doesn't count as a value, since levels so far apart may be unrelated, and fit by chance.", "Without the coupling, the conduction edge isn't a threefold level that lies clear of the other bands, so it gets no split-off energy.", "Spins at the valence edge: the band's two branches lie 3.4 meV apart. The edge lies 0.016 Å⁻¹ from Γ, where time reversal makes them meet, and 1.1 meV higher than the band there. Near Γ they part by 2αk, with a linear coefficient α of 0.13 eV Å roughly along [1 −3 1], 0.08 roughly along [3 1 1], and next to nothing at right angles to both. The spins mix Rashba's pattern with Dresselhaus's. Their component along any one axis makes up at most 73% of their squared length, with each direction of k weighted by its splitting squared. Rashba's pattern makes up 29% of the spins' squared length, with the same weights.", "Spins at the conduction edge: the band's two branches lie 2.9 meV apart. The edge lies 0.007 Å⁻¹ from Γ, where time reversal makes them meet, and under 1 meV lower than the band there. Near Γ they part by 2αk, with a linear coefficient α of 0.27 eV Å roughly along [3 −2 2], 0.22 roughly along [2 3 2], and next to nothing at right angles to both. The spins circle round the point at right angles to k, in Rashba's pattern. Their component along any one axis makes up at most 60% of their squared length, with each direction of k weighted by its splitting squared. Rashba's pattern makes up 99% of the spins' squared length, with the same weights."]}, "run_times": {"this_property": ["r²SCAN+SOC single point with band energies (7 atoms, 64 k-points, with a search for the band edges over many further k-points): 25 s on 16 vCPUs (AMD EPYC)."]}}